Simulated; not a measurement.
{"formula": "SrLu2O4", "space_group": "Cmcm", "property": "barrier to an ion's migration", "of": {"ion": "Sr", "charge": 2, "mechanism": "vacancy", "path": "the easiest"}, "method": {"name": "r²SCAN in a supercell, on paths from nudged elastic bands in the learned potential PET-MAD", "program": "The DFT code, with UPET 0.3.1 and ASE 3.30 for the paths", "known_error": "For doubly charged ions in crystals without moments we have compared only four barriers with measurements, which plain r²SCAN missed by 0.1 to 0.3 eV, three of them too low."}, "notes": ["The barrier is the least energy, above the lowest form of one isolated vacancy, at which the hops that were found join into an endless path. The energy to make the vacancy, its binding to other defects, and zero-point motion are left out.", "The supercell has 70 atoms and repeats every 9.9 Å, with the crystal's lattice held. The vacancy is made by removing Sr²⁺, against a uniform background charge, so no polaron goes with it.", "The potential's own figures, the neighbours at the saddle and the size corrections come from structures that the learned potential PET-MAD relaxed and DFT didn't. The potential was trained on r²SCAN, and has no notion of charge.", "Each energy has its own size correction, for the strain between the defect and its periodic copies, which the potential finds in a cell of 280 atoms. By a sum over point charges, the charge's interaction with its copies makes the barrier too high by about 0.9 eV divided by the static permittivity, which wasn't calculated.", "Fixed settings of the search for hops, unless a run says otherwise: BFGS relaxes the defect's forms to 0.015 eV/Å or for 150 steps, whichever comes first. Each hop is first relaxed halfway along, in up to 5 of the roomiest ways past the atoms in between. Only hops that may bear on a barrier, and a few more, get a band, by one of those ways. Another way gets one only if its middle lies below that band's top, so a lower way can be missed. A band starts with 5 to 9 images between its ends, and has springs of 1 eV/Å² and the improved tangent. FIRE moves it to 0.3 eV/Å or for 25 steps, and then, with its top image climbing and looser limits for the others, to 0.04 eV/Å or for 80 steps. A band that passes a resting place is split there. A top image that hasn't settled is then moved on its own, by BFGS. A hop is given up if its ends relax to other places, if over 0.12 eV/Å is left on its top image, or if an atom jumps over 2.2 Å between images. In a larger cell BFGS relaxes each form and saddle to 0.01 eV/Å or for 110 steps, with a saddle kept from moving along its unstable mode, or along its band if none is found. It counts as lost there if its fastest atom's distance to one of its 4 nearest neighbours changes by over 0.3 Å. Any band still running 120 minutes into the search is stopped, and so is any relaxation at 180 minutes.", "Fixed settings of the denser bands in PET-MAD: up to 12 hops that still have no saddle, and may decide the easiest path or the barrier that was asked for, get such bands from two starts, and keep the lower. Those have 7 to 35 images between their ends, whatever number the run has set, and springs of 5 eV/Å². FIRE moves them whole for up to 250 steps, and only then do their top images climb, by BFGS. They are given up 220 minutes into the search, and in this potential the search's other two limits on time are 180 minutes longer than usual.", "Fixed settings of DFT's correction of a hop: it takes up to 10 quasi-Newton steps, which start from the potential's force constants and move no atom over 0.2 Å. They end once the next is predicted to change the energy by under 0.02 eV, or 0.06 after the last that is allowed, and that change is added. A saddle whose first forces reach 0.15 eV/Å (rms) is also tested by a step off it, if any step is left.", "The remaining notes are on the crystal's structure and ground state.", "The gap in r²SCAN is typically 20 to 30% too narrow, by our tests."], "caution": "Some of these results are doubtful; see the notes after them.", "values": {"barrier_eV": 1.22, "path_crosses_the_crystal": "along a", "hops_calculated_in_DFT": [{"between": "two Sr sites", "length_Å": 3.3, "direction": "along a", "saddle_above_the_lowest_form_eV": 1.22}], "neighbours_of_the_moving_ion": {"at_the_limiting_saddle": "3 O at 2.27 to 2.30 Å and 8 Lu at 3.37 to 3.85 Å", "nearest_other_atom_there": "O at 3.42 Å", "nearest_O_there_had_they_not_moved": "1.70 to 2.12 Å", "nearest_O_when_it_is_on_its_lattice_site": "6 at 2.43 to 2.64 Å"}, "size_correction_in_the_barrier_eV": -0.13, "by_the_learned_potential_alone": {"barrier_eV": 1.26, "energies_along_the_limiting_hop_without_size_correction_eV": [0.0, 0.34, 1.04, 1.39, 1.02, 0.33, 0.0], "limiting_hop_bows_by_Å": 0.0}}, "structure": {"cell": {"a": 3.295, "b": 10.907, "c": 10.968}, "sites": [["Sr", "4c", 0, 0.113, 0.25], ["Lu", "8f", 0, 0.3667, 0.0721], ["O", "4a", 0, 0, 0], ["O", "4c", 0, 0.4487, 0.25], ["O", "8f", 0, 0.2639, 0.6077]], "relaxed_in": "r²SCAN", "starting_structure": "a calculated one from the Materials Project"}, "ground_state": {"method": "r²SCAN", "program": "dft", "energy_above_hull_meV_per_atom": 33, "magnetic_order": "none"}, "notes_on_the_results": {"notes": ["For the vacancy and the saddle, DFT's energy is that of a structure which the potential relaxed and DFT didn't, since DFT's forces on it were already small.", "On the potential's vacancy and saddle, r²SCAN found forces of 0.06 eV/Å (rms), for which the change from relaxing, under 0.02 eV, was only estimated.", "No barrier is given for all three directions, since the search in the learned potential found no path in all three directions among the hops of up to 6.3 Å that it screened. It dropped 2 of those, for lying over about 5 eV halfway or for sliding to another resting place. Longer hops weren't tried.", "In the supercell the potential has 1.39 eV for the saddle that limits its own easiest path, and on the same structures, with no atom moved, a second potential, PET-OMat, has 1.32 eV.", "The search follows a limited number of forms and hops, and can miss a lower path. Of 3 candidate hops, 1 was followed to a saddle.", "The remaining notes are on the crystal's structure and ground state.", "The crystal lies 33 meV per atom above another structure of this formula, one from the Materials Project in space group Pnma."]}, "run_times": {"this_property": ["The learned potential PET-MAD, relaxations and nudged elastic bands for a vacancy's hops, then single points of the smaller cell in PET-OMat (69 atoms, at least 1 path, minima and saddles relaxed again with 279 atoms): 1.8 min on 16 vCPUs (AMD EPYC).", "The learned potential PET-MAD, finite-difference Hessian to precondition DFT's steps, 2 runs (69 atoms): 44 to 47 s each on 4 vCPUs (Intel Xeon).", "r²SCAN single point, 2 runs (69 atoms, 1 k-point, charged cell): 28 to 31 s each on 4 vCPUs (AMD EPYC).", "Together these used 39 vCPU-minutes."]}}